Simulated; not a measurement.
{"formula": "Y2Ru5Ga9", "space_group": "I4/mmm", "property": "plasma frequency and Fermi velocity", "method": {"name": "r²SCAN", "program": "The DFT code and BoltzTraP2 26.3.1", "known_error": "In our tests on 28 metals, its plasma frequencies missed the measured ones by 13% in the median and were mostly too high, most of all in the magnets Fe and FeSn, at 1.7 and 2.6 times the measured."}, "notes": ["BoltzTraP2 interpolated the bands from 210 irreducible k-points. The sums over the Fermi surface are at 300 K, without spin–orbit coupling. The plasma frequency is Drude's, unscreened. All electrons are taken to have one mean free path λ, which isn't calculated. Correlations that make electrons heavier are left out."], "values": {"plasma_frequency_eV": 2.39, "rms_fermi_velocity_1e5_m_per_s": 4.33, "resistivity_times_mean_free_path_1e-16_ohm_m2": 43.2, "lowest_plasma_frequency_eV": 2.22, "highest_plasma_frequency_eV": 2.7, "resistivity_times_mean_free_path_along_best_axis_1e-16_ohm_m2": 38.5, "resistivity_times_mean_free_path_along_worst_axis_1e-16_ohm_m2": 46.0}, "structure": {"cell": {"a": 6.128, "c": 13.409}, "sites": [["Y", "4c", 0, 0.5, 0], ["Ru", "2a", 0, 0, 0], ["Ru", "4d", 0, 0.5, 0.25], ["Ru", "4e", 0, 0, 0.3203], ["Ga", "2b", 0, 0, 0.5], ["Ga", "16m", 0.209, 0.209, 0.1493]], "relaxed_in": "r²SCAN", "starting_structure": "a calculated one, made by putting other elements into a structure from the Materials Project or the Crystallography Open Database and relaxing it with the learned potential PET-OMat"}, "ground_state": {"method": "r²SCAN", "program": "dft", "energy_above_hull_meV_per_atom": 0, "magnetic_order": "none"}, "notes_on_the_results": {"notes": ["The plasma frequency is 2.22 eV in the ab plane and 2.70 along c, with a root mean square of 2.39. On their own k-mesh, these sums have 0.18 states per eV and atom at the Fermi level.", "The resistivity times λ is 46.0 × 10⁻¹⁶ Ω m² in the ab plane and 38.5 along c, with a harmonic mean of 43.2."]}, "run_times": {"this_property": ["r²SCAN single point with band energies, 5 runs (16 atoms, 200 k-points): from 8 s (bands at 38 k-points) to 39 s (bands at 320 k-points) on 16 vCPUs (AMD EPYC), summing to 1.7 min.", "BoltzTraP2, band interpolation and Boltzmann transport, 3 runs (16 atoms, 7 bands): from 3 s (38 irreducible k-points) to 4 s (210 irreducible k-points) on 4 vCPUs (AMD EPYC), summing to 10 s.", "Together these used 28 vCPU-minutes."]}}